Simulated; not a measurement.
{"formula": "MnPdSi", "space_group": "P-62m", "property": "magnetic ground state among collinear orders", "method": {"name": "r²SCAN", "program": "dft", "known_error": "On metals of V to Ni other than oxides and halides in our tests, it told rightly whether a magnet has a net moment or is an antiferromagnet in 82 of 96, made strong magnets' net moments 14% too large on average, and gave moments to 13 of 22 that have no magnetic order. Its competing phases and elements may have used any of our builds. Put on one zero, their energies agreed within 0.13 meV per atom in nine of ten, but about one magnetic run in fifty ended in another state."}, "notes": ["The moments are spins alone, and a site's is that within a sphere whose radius is about 0.4 of its atom's shortest bond.", "A label such as Si1 counts that element's sites, in the structure's order.", "Plain r²SCAN's moments in the antiferromagnetic metals that we tested were about right where the measured ones are large, but 1 to 2 μB too high where those are about 2 μB or less. Plain r²SCAN also gives moments, small or large, to many metals that have no magnetic order.", "r²SCAN's large moments on Mn made several metals' volumes over 5% too large in our tests."], "caution": "Some of these results are doubtful; see the notes after them.", "structure": {"cell": {"a": 6.395, "c": 3.632}, "sites": [["Mn", "3f", 0.4115, 0, 0], ["Pd", "3g", 0.7419, 0, 0.5], ["Si", "1a", 0, 0, 0], ["Si", "2d", "1/3", "2/3", 0.5]], "relaxed_in": "r²SCAN", "starting_structure": "a calculated one from the Alexandria database"}, "values": {"magnetic_order": "antiferromagnetic", "kind_of_order_is_decided_in_this_method": true, "net_moment_μB_per_formula_unit": 0.0, "site_moments_μB": {"Mn": [3.71, -3.71], "Si1": [0.07, -0.07], "Si2": [0.17, -0.17, 0.0]}, "list_of_orders": [{"order": "parallel spins", "energy_meV_per_magnetic_atom": 0}, {"order": "the ground state's order (spins opposed in none of the Mn–Mn pairs at 3.36 Å, half at 3.60 Å and none at 4.54 Å)", "energy_meV_per_magnetic_atom": 0.2}, {"order": "spins opposed in none of the Mn–Mn pairs at 3.36 Å, all at 3.60 Å and none at 4.54 Å", "energy_meV_per_magnetic_atom": 27}, {"order": "spins opposed in 1/3 of the Mn–Mn pairs at 3.36 Å, none at 3.60 Å and 2/3 at 4.54 Å", "energy_meV_per_magnetic_atom": 91}]}, "ground_state": {"method": "r²SCAN", "program": "dft", "energy_above_hull_meV_per_atom": 1}, "notes_on_the_results": {"notes": ["By their coarse meshes of k-points, the list's energies can be several meV off.", "Spins are parallel out to 3.34 Å, and opposed in half of the Mn–Mn pairs at 3.63 Å and in none at 4.56 Å. The spins form (001) layers 3.6 Å apart, two up and two down.", "This is the lowest state found from ten collinear starts. The list's distances and energies, per Mn, are from rougher runs with fewer k-points, on the structure relaxed from parallel spins. With the two compared states relaxed and with the full k-points, this state lies 5.4 meV per Mn below parallel spins. The list leaves out further states, from +122 up.", "In its magnetic order, a distortion shifts atoms by up to 0.01 Å, which is averaged out in the structure that is given."]}}